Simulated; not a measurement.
{"formula": "Bi3In4S10", "space_group": "P-1", "property": "effective masses", "method": {"name": "r²SCAN without spin–orbit coupling or phonons, as the bare bands' conductivity masses, averaged over each edge's carriers at 300 K", "program": "The DFT code and BoltzTraP2 26.3.1", "known_error": "Without spin–orbit coupling, masses in compounds of Tl, Pb, Bi, Po or At can be far off, and in our tests on two lead chalcogenides were about four times the measured ones or more."}, "notes": ["A carrier's mass is the harmonic mean over directions.", "The distance to the next band is the least at one k-point, among the states within 0.1 eV of the edge.", "Spin–orbit coupling on its heavy atoms can change the masses markedly.", "Coordinates of k are in the reciprocal axes of the conventional cell.", "The remaining notes are on the crystal's structure and ground state.", "Without spin–orbit coupling, the gap in r²SCAN of a compound of Pb, Bi or Po can be far wider than the real one, as it is in PbTe and Bi₂Te₃.", "With spin–orbit coupling a gap in r²SCAN is usually too narrow, so it needn't be nearer the real one than the gap without."], "caution": "The crystal's structure or ground state is in some doubt; see the notes after the results.", "values": {"electron_mass_mₑ": 0.42, "electron_masses_by_direction_mₑ": {"at 5° from a": 0.33, "at 24° from the normal to the ac plane": 0.38, "at 7° from [011]": 0.68}, "electron_density_of_states_mass_mₑ": 0.46, "effective_density_of_conduction_states_at_300_K_per_cm3": 7.9e+18, "conduction_bottom_at": "zone-boundary point k = (0, 0.5, 0)", "distance_to_the_next_conduction_band_eV": 0.01, "hole_mass_mₑ": 1.9, "hole_masses_by_direction_mₑ": {"at 9° from a": 0.86, "at 14° from the normal to the ac plane": 3.4, "at 14° from c": 6.9}, "hole_density_of_states_mass_mₑ": 1.8, "effective_density_of_valence_states_at_300_K_per_cm3": 6e+19, "valence_top_at": "zone-boundary point k = (0.5, 0, 0.5)", "distance_to_the_next_valence_band_eV": 0.0}, "structure": {"cell": {"a": 7.705, "b": 11.677, "c": 17.923, "alpha": 82.18, "beta": 89.96, "gamma": 89.96}, "sites": [["Bi", "2i", 0.0764, 0.247, 0.1163], ["Bi", "2i", 0.1242, 0.4443, 0.8117], ["Bi", "2i", 0.1271, 0.3099, 0.3659], ["Bi", "2i", 0.3276, 0.751, 0.8837], ["Bi", "2i", 0.3748, 0.5397, 0.1894], ["Bi", "2i", 0.3763, 0.6893, 0.6342], ["In", "2i", 0.1254, 0.0892, 0.7618], ["In", "2i", 0.125, 0.4026, 0.5798], ["In", "2i", 0.1248, 0.957, 0.4153], ["In", "2i", 0.1286, 0.8754, 0.0598], ["In", "2i", 0.3745, 0.0435, 0.5842], ["In", "2i", 0.375, 0.5993, 0.4199], ["In", "2i", 0.3759, 0.9161, 0.2372], ["In", "2i", 0.3786, 0.1277, 0.9457], ["S", "2i", 0.1198, 0.2622, 0.9715], ["S", "2i", 0.1198, 0.4789, 0.1022], ["S", "2i", 0.1225, 0.0453, 0.2725], ["S", "2i", 0.1244, 0.6678, 0.7405], ["S", "2i", 0.1252, 0.1859, 0.6188], ["S", "2i", 0.125, 0.6173, 0.5235], ["S", "2i", 0.1253, 0.8974, 0.5603], ["S", "2i", 0.1249, 0.9797, 0.9133], ["S", "2i", 0.1261, 0.7807, 0.1971], ["S", "2i", 0.1268, 0.543, 0.3305], ["S", "2i", 0.3686, 0.5193, 0.8976], ["S", "2i", 0.3702, 0.7327, 0.0278], ["S", "2i", 0.3723, 0.9556, 0.7275], ["S", "2i", 0.3753, 0.1028, 0.4391], ["S", "2i", 0.3747, 0.2196, 0.8069], ["S", "2i", 0.3753, 0.3836, 0.4767], ["S", "2i", 0.3765, 0.0178, 0.0863], ["S", "2i", 0.3756, 0.3215, 0.257], ["S", "2i", 0.3763, 0.4563, 0.67], ["S", "2i", 0.3756, 0.8163, 0.3804]], "relaxed_in": "r²SCAN", "starting_structure": "a calculated one from the Materials Project"}, "ground_state": {"method": "r²SCAN", "program": "dft", "energy_above_hull_meV_per_atom": 9, "magnetic_order": "none"}, "notes_on_the_results": {"notes": ["The remaining notes are on the crystal's structure and ground state.", "The crystal's relaxation began in space group P1 with 68 atoms in the primitive cell, and ended within 0.03 Å of the higher symmetry of space group P-1.", "The ground state's band edges weren't searched for again with spin–orbit coupling, so its gap with that may be too wide."]}, "run_times": {"this_property": ["r²SCAN single point with band energies, 6 runs (68 atoms, 8 k-points): from 64 s (bands at 19 k-points) to 18 min (bands at 320 k-points) on 16 vCPUs (AMD EPYC), summing to 60 min.", "BoltzTraP2, band interpolation and Boltzmann transport (68 atoms, 9 bands, 620 irreducible k-points): 13 s on 4 vCPUs (AMD EPYC).", "Together these used 16 vCPU-hours."]}}